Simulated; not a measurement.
{"formula": "RbMgAsI6", "space_group": "P312", "property": "point defect", "of": {"defect": "interstitial Mg"}, "method": {"name": "r²SCAN+rVV10 supercell at one k-point, searched from several starting structures in PBEsol, corrected for its size, and set against HSE06's band edges", "program": "VASP 6.6.1, with our DFT code for the band edges and the permittivity, and pydefect 0.10.1 for the correction"}, "notes": ["Charges from +2 to −4 were calculated, in a supercell of 54 atoms whose images lie 12.9 Å apart. There, at one mean-value k-point, away from Γ, VASP relaxed 16 defect structures with PBEsol, and then, with r²SCAN+rVV10, the best at each charge that the defect held. A relaxation stops, often at its first step in the second functional, once it is predicted to gain under 4 meV more in the first or 8 meV in the second, and that gain is counted. One that runs out of steps may have up to 50 meV left. The size correction (after Kumagai and Oba) uses a static permittivity of 5.6 to 13.1 by axis.", "Each charge's spin was chosen at a k-point that splits degenerate levels, and in PBEsol unless another came close there, so a higher one may be the true one. Only its likeliest places were calculated, so a lower one may have been missed. Only the nearest neighbours are listed, so longer bonds may be left out.", "The remaining notes are on the crystal's structure and ground state.", "The gap of a halide in r²SCAN+rVV10 is typically 25 to 35% too narrow, by our tests.", "With spin–orbit coupling a gap in r²SCAN+rVV10 is usually too narrow, so it needn't be nearer the real one than the gap without."], "caution": "Some of these results are doubtful; see the notes after them.", "values": {"stable_charges": null, "transition_levels": null, "formation_energy_with_fermi_level_at_valence_band_top_eV": null, "formation_energy_with_fermi_level_in_mid_gap_eV": null}, "structure": {"cell": {"a": 7.432, "c": 7.933}, "sites": [["Rb", "1a", 0, 0, 0], ["Mg", "1d", "1/3", "2/3", 0.5], ["As", "1f", "2/3", "1/3", 0.5], ["I", "6l", 0.3695, 0.003, 0.7104]], "relaxed_in": "r²SCAN+rVV10", "starting_structure": "a calculated one from the Alexandria database"}, "ground_state": {"method": "r²SCAN+rVV10", "program": "our DFT code", "energy_above_hull_meV_per_atom": 56, "magnetic_order": "none"}, "notes_on_the_results": {"notes": ["The band edges are HSE06's, by our DFT code, 3.2 eV apart. Aligned by the mean electrostatic potential, HSE06's valence-band top lies 0.28 eV below r²SCAN+rVV10's, and its conduction-band bottom 0.22 eV above r²SCAN+rVV10's, whose gap is 2.71 eV with the supercell's settings. These values leave out spin–orbit coupling, which narrows the ground state's gap by 0.27 eV. Unless it is said below, a deep level stays put while those edges move, so its depth changes by that edge's shift.", "The defect's levels aren't settled, since at a charge of 0, −2 and −3 the whole cell rearranged. Started from the same rearrangement, the perfect supercell gains nothing that matters in PBEsol, so the rearrangement is the defect's own, and reaches too far for this cell.", "The study goes on without counting those runs of the defect, so none of the numbers below is settled. That leaves no calculated state at a charge of −2 and −3, though one there may be stable. It may lie far lower, so any formation energy below may be far too high, and any charge beyond those that were calculated is a guess. As the Fermi level rises through the gap, the defect's charge goes from +2 to +1, then −1. (+2/+1) lies 1.72 eV above the valence-band top and 1.50 eV below the conduction-band bottom: its electron traps itself on and around one As (one with 6 I neighbours). That comes from the closed shell's own orbital, counted from the band edge, which avoids the self-interaction that spreads such a carrier. This level moves with that edge, so HSE06's shift is no part of its depth. (+1/−1) isn't settled: it comes out 2.51 eV above the valence-band top and 0.71 eV below the conduction-band bottom, but would move towards the trapped electron's level by as much as that one is too deep, divided by its change of charge. The crossing (+2/−1) doesn't depend on that, and lies 2.25 eV above the valence-band top.", "At a charge of +2, it has 6 I at 2.98 to 3.01 Å. At a charge of −1, with three unpaired electrons and 70% of the atoms' spin on three As, it has 6 I at 2.90 to 3.04 Å, and 3 I atoms have moved 1.0 Å off their sites. At a charge of +1 the defect has the trapped electron. 54% of its orbital is on one As, with 27% on one I nearby. The As's 6 bonds to I, of 2.73 to 3.18 Å, change by between −0.02 and +0.74 Å. The As moves 0.32 Å relative to those neighbours. Another bond of 3.20 Å, between one As and one I, shortens by 0.34 Å.", "Formation energy, not settled: 1.46 eV with the Fermi level in mid-gap (−1.76 eV at the valence-band top and 1.76 eV at the conduction-band bottom), with a chemical potential, counted from the element at 0 K, of −3.14 eV for Mg, in equilibrium with elemental As, solid AsI₃ from the Materials Project and solid MgI₂ from the Materials Project. By these energies the crystal can't form from I₂ at 1000 K and 1 bar (−1.06 eV for I), so, of the growths that its competing phases allow, the one that needs the least of that gas is taken, whether or not it is the best. Where the energy is below zero, the defect would form until it had moved the Fermi level. These energies put the crystal 56 meV per atom above its competing phases of other formulas, so it is taken as level with them, which narrows the chemical potentials' range or fixes them.", "At a charge of +1 the defect can capture a hole from the valence-band top, which frees 1.72 eV. Its luminescence isn't settled, since its levels aren't, so these numbers are only for information. The atoms then move, by 26.1 amu^½ Å in mass-weighted distance, and give 0.86 eV to phonons, so the emission peaks at 0.85 eV. Of that relaxation, 0.22 eV is the correction for the cell's size, mostly for the ions' polarisation beyond it. The motion and its forces are only those within the cell. By the forces that set off that motion, the phonons' mean energy is 14 meV, and so the Huang–Rhys factor is 63. That makes the band 0.26 eV wide at half its height in the cold, and 0.50 eV at 300 K. The two states' parabolas cross 0.21 eV up, which is the classical barrier to capture without light. Any error in HSE06's gap passes into these energies.", "At a charge of 0, −1, −2, −3 and −4 at least one starting structure didn't settle, or rearranged the whole cell, and is left out. At a charge of −1 the defect has more electrons than its kind usually holds. The extra electrons may be trapped on the host's atoms beside it, and no run shows whether they would be lower if trapped far away.", "These further numbers aren't settled. States at a charge of 0 and −2 aren't counted, since the whole cell rearranged. If they are counted, then by r²SCAN+rVV10's own states, at +2, +1, 0, −1 and −2, without the trapped one, (+2/0) lies 1.26 eV below the conduction-band bottom, and (0/−2) lies 0.72 eV below the conduction-band bottom."], "on_the_method": {"known_error": "This sort of defect wasn't checked systematically, but donors' levels deeper than 0.1 eV were 0.4 eV from measured ones on average, and anion vacancies' 0.6 eV; formation energies were 0.5 eV off for Schottky and Frenkel pairs, nearly all in halides, and a like calculation of neutral oxygen vacancies was 0.8 eV off."}}, "run_times": {"this_property": ["Our DFT code, r²SCAN single point, 2 runs (9 atoms): 11 s (3×3×3 k-mesh) and 23 s (5×5×5 k-mesh) on 4 vCPUs (Intel Xeon).", "Our DFT code, r²SCAN single point with band energies, 4 runs (9 atoms): from 13 s (4×4×4 k-mesh, bands at 4 k-points) to 30 s (3×3×3 k-mesh, bands at 36 k-points) on 4 vCPUs (Intel Xeon), summing to 1.7 min.", "Our DFT code, HSE06 single point with band energies (9 atoms, 3×3×3 k-mesh, bands at 4 k-points): 74 s on 16 vCPUs (Intel Xeon).", "Our DFT code, r²SCAN DFPT Γ-point phonons, permittivity and Born charges with their ground state (9 atoms, 4×4×4 k-mesh, further k-points of its own for the field's response): 75 s on 16 vCPUs (Intel Xeon).", "pydefect, finite-size charge corrections, 22 runs: 2 to 5 s each on 4 vCPUs (AMD EPYC), summing to 61 s.", "Its runs, timed or not, include those on the perfect crystal, and any on an element, but not those behind its hull of competing phases."]}}